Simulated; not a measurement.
{"material": "Si₀.₅₆₂₅Ge₀.₄₃₇₅/Si on Si₀.₇₅Ge₀.₂₅(110)", "family": "junctions of silicon, germanium and tin", "design": {"substrate": "Si0.75Ge0.25", "face": "110", "first": "Si0.5625Ge0.4375", "second": "Si"}, "junction": "Si₀.₅₆₂₅Ge₀.₄₃₇₅/Si on Si₀.₇₅Ge₀.₂₅(110)", "substrate": "Si0.75Ge0.25", "face": "110", "method": "VASP. Each layer is strained to the substrate's lattice and relaxed in r²SCAN+rVV10. Its band edges are HSE06's, plus the shift that spin–orbit coupling gives the valence edge in r²SCAN. A superlattice of the two, relaxed in r²SCAN, lines them up. An alloy's conduction edge is the centre of its lowest unfolded valley. Its valence edge comes from the centre of its cell's three top levels, split again by the standard three-band formula, with its parents' calculated splitting under this strain and the cell's own strength of spin–orbit coupling.", "check_against_measurements": {"summary": "Against 19 measured junctions on (001), the barrier for holes missed by 0.10 eV on average, which passed narrowly. Most were measured by only one laboratory each, 17 have pure silicon as one side, and only three differ in tin, by up to 10%. The four barriers for electrons all join silicon to alloys with at most 35% germanium, so those in germanium-rich or tin alloys are unchecked, as are junctions of germanium with its tin alloys, the (110) face and the gaps.", "properties": {"barrier for holes": {"bar": "met", "least_change_taken_as_resolved": "0.2 eV"}, "barrier for electrons": {"bar": "missed, with only four measured junctions against the six needed, though those were 0.05 eV off on average", "least_change_taken_as_resolved": "0.2 eV"}}}, "limits": "The atoms are at rest and the interfaces abrupt. Each layer is taken as coherent and uniform, whether or not it could be grown so. This method's gaps are mostly too small, by up to about 0.3 eV in cubic III–V compounds, 0.5 in cubic II–VI ones and 0.9 in ZnO, so it can close a narrow gap that is really open. Against the centre of the top levels in cells of 256 atoms, in r²SCAN without spin–orbit coupling, an alloy's valence edge was mostly within 0.04 eV, but up to 0.12 too low in alloys of very unlike anions, whose highest, partly localised level lay up to 0.18 above it. The small cell also mixes the valleys, so the conduction edge can lie 0.3 eV above the cell's lowest level, and is then uncertain by about 0.1.", "definition": "A barrier is the step in energy that a carrier meets in passing from the first layer into the second, as the mean of the superlattice's two interfaces. For electrons it is the second layer's conduction edge less the first's, and for holes the first layer's valence edge less the second's.", "barriers_eV": {"HSE06": {"electrons": -0.205, "holes": 0.304}, "HSE06 with spin–orbit coupling": {"electrons": -0.205, "holes": 0.347}}, "alignment_as_calculated": "of type II, with electrons in the second layer and holes in the first, whose edges lie 0.71 eV apart", "first_layer": {"material": "Si0.5625Ge0.4375", "cell": "one special quasirandom structure of 32 atoms", "unstrained_a_by_Vegards_law_A": 5.527, "mean_strain_in_plane_percent": -0.74, "strain_along_growth_axis_percent": 0.14, "mean_tensile_stress_in_plane_GPa": -1.2, "mean_bond_lengths_A": {"Ge–Ge": 2.428, "Si–Ge": 2.387, "Si–Si": 2.35}, "band_gap_eV": {"HSE06": 0.956, "HSE06 with spin–orbit coupling": 0.911}, "HSE06_valleys_above_conduction_edge_eV": {"Δ": [0.07, 0.07, 0.0], "X": [0.19, 0.19, 0.1], "L": [0.68, 0.68, 0.57, 0.56], "Γ": [1.81]}, "splitting_of_top_two_valence_bands_from_its_parents_under_this_strain_eV": 0.054, "small_cells_own_highest_level_above_the_valence_edge_eV": -0.016, "structure_before_relaxing": {"cell_A": [[7.758, 0.0, 0.0], [0.0, 10.972, 0.0], [0.0, 0.0, 7.851]], "symbols": ["Si", "Si", "Ge", "Si", "Si", "Si", "Si", "Si", "Si", "Si", "Ge", "Si", "Si", "Ge", "Si", "Ge", "Ge", "Si", "Si", "Si", "Ge", "Ge", "Si", "Ge", "Ge", "Ge", "Si", "Ge", "Ge", "Ge", "Si", "Ge"], "positions_A": [[0.0, 0.0, 0.981], [0.0, 1.372, 2.944], [1.94, 2.743, 2.944], [1.94, 4.114, 0.981], [0.0, 0.0, 4.907], [0.0, 1.372, 6.87], [1.94, 2.743, 6.87], [1.94, 4.114, 4.907], [0.0, 5.486, 0.981], [0.0, 6.858, 2.944], [1.94, 8.229, 2.944], [1.94, 9.6, 0.981], [0.0, 5.486, 4.907], [0.0, 6.858, 6.87], [1.94, 8.229, 6.87], [1.94, 9.6, 4.907], [3.879, 0.0, 0.981], [3.879, 1.372, 2.944], [5.819, 2.743, 2.944], [5.819, 4.114, 0.981], [3.879, 0.0, 4.907], [3.879, 1.372, 6.87], [5.819, 2.743, 6.87], [5.819, 4.114, 4.907], [3.879, 5.486, 0.981], [3.879, 6.858, 2.944], [5.819, 8.229, 2.944], [5.819, 9.6, 0.981], [3.879, 5.486, 4.907], [3.879, 6.858, 6.87], [5.819, 8.229, 6.87], [5.819, 9.6, 4.907]]}, "structure_after_relaxing": {"cell_A": [[7.758, 0.0, 0.0], [0.0, 10.972, 0.0], [0.0, 0.0, 7.827]], "symbols": ["Si", "Si", "Ge", "Si", "Si", "Si", "Si", "Si", "Si", "Si", "Ge", "Si", "Si", "Ge", "Si", "Ge", "Ge", "Si", "Si", "Si", "Ge", "Ge", "Si", "Ge", "Ge", "Ge", "Si", "Ge", "Ge", "Ge", "Si", "Ge"], "positions_A": [[0.02, 0.027, 0.971], [-0.016, 1.346, 2.928], [1.924, 2.746, 2.935], [1.902, 4.107, 0.962], [-0.008, 0.053, 4.898], [0.002, 1.373, 6.856], [1.894, 2.774, 6.85], [1.902, 4.109, 4.909], [-0.007, 5.464, 1.0], [-0.017, 6.811, 2.929], [1.894, 8.234, 2.905], [1.903, 9.615, 0.96], [0.02, 5.491, 4.872], [0.003, 6.838, 6.857], [1.922, 8.259, 6.877], [1.902, 9.615, 4.911], [3.859, 0.001, 0.999], [3.896, 1.398, 2.926], [5.835, 2.718, 2.906], [5.856, 4.08, 0.981], [3.889, 0.029, 4.87], [3.876, 1.43, 6.857], [5.862, 2.747, 6.877], [5.857, 4.079, 4.888], [3.886, 5.436, 0.971], [3.897, 6.866, 2.928], [5.863, 8.204, 2.935], [5.858, 9.584, 0.981], [3.857, 5.465, 4.901], [3.875, 6.895, 6.859], [5.835, 8.231, 6.85], [5.859, 9.584, 4.889]]}}, "second_layer": {"material": "Si", "cell": "four atoms", "unstrained_a_by_Vegards_law_A": 5.432, "mean_strain_in_plane_percent": 0.99, "strain_along_growth_axis_percent": -0.47, "mean_tensile_stress_in_plane_GPa": 2.2, "mean_bond_lengths_A": {"Si–Si": 2.364}, "band_gap_eV": {"HSE06": 1.056, "HSE06 with spin–orbit coupling": 1.052}, "HSE06_valleys_above_conduction_edge_eV": {"Δ": [-0.0, -0.0, 0.05], "X": [0.15, 0.15, 0.1], "L": [0.95, 0.95, 1.1, 1.1], "Γ": [2.07]}, "r2SCAN_splitting_of_top_two_valence_bands_eV": 0.118, "structure_before_relaxing": {"cell_A": [[3.879, 0.0, 0.0], [0.0, 5.486, 0.0], [0.0, 0.0, 3.818]], "symbols": ["Si", "Si", "Si", "Si"], "positions_A": [[0.0, 0.0, 0.955], [0.0, 1.372, 2.864], [1.94, 2.743, 2.864], [1.94, 4.114, 0.955]]}, "structure_after_relaxing": {"cell_A": [[3.879, 0.0, 0.0], [0.0, 5.486, 0.0], [0.0, 0.0, 3.823]], "symbols": ["Si", "Si", "Si", "Si"], "positions_A": [[0.0, -0.005, 0.956], [-0.0, 1.376, 2.867], [1.94, 2.738, 2.867], [1.94, 4.119, 0.956]]}}, "superlattice_before_relaxing": {"cell_A": [[7.758, 0.0, 0.0], [0.0, 10.972, 0.0], [0.0, 0.0, 30.947]], "symbols": ["Si", "Si", "Ge", "Si", "Si", "Si", "Si", "Si", "Si", "Si", "Ge", "Si", "Si", "Ge", "Si", "Ge", "Ge", "Si", "Si", "Si", "Ge", "Ge", "Si", "Ge", "Ge", "Ge", "Si", "Ge", "Ge", "Ge", "Si", "Ge", "Si", "Si", "Ge", "Si", "Si", "Si", "Si", "Si", "Si", "Si", "Ge", "Si", "Si", "Ge", "Si", "Ge", "Ge", "Si", "Si", "Si", "Ge", "Ge", "Si", "Ge", "Ge", "Ge", "Si", "Ge", "Ge", "Ge", "Si", "Ge", "Si", "Si", "Si", "Si", "Si", "Si", "Si", "Si", "Si", "Si", "Si", "Si", "Si", "Si", "Si", "Si", "Si", "Si", "Si", "Si", "Si", "Si", "Si", "Si", "Si", "Si", "Si", "Si", "Si", "Si", "Si", "Si", "Si", "Si", "Si", "Si", "Si", "Si", "Si", "Si", "Si", "Si", "Si", "Si", "Si", "Si", "Si", "Si", "Si", "Si", "Si", "Si", "Si", "Si", "Si", "Si", "Si", "Si", "Si", "Si", "Si", "Si", "Si", "Si"], "positions_A": [[0.02, 0.027, 0.971], [7.743, 1.346, 2.928], [1.924, 2.746, 2.935], [1.902, 4.107, 0.962], [7.75, 0.053, 4.898], [0.002, 1.373, 6.856], [1.894, 2.774, 6.85], [1.902, 4.109, 4.909], [7.751, 5.464, 1.0], [7.742, 6.811, 2.929], [1.894, 8.234, 2.905], [1.903, 9.615, 0.96], [0.02, 5.491, 4.872], [0.003, 6.838, 6.857], [1.922, 8.259, 6.877], [1.902, 9.615, 4.911], [3.859, 0.001, 0.999], [3.896, 1.398, 2.926], [5.835, 2.718, 2.906], [5.856, 4.08, 0.981], [3.889, 0.029, 4.87], [3.876, 1.43, 6.857], [5.862, 2.747, 6.877], [5.857, 4.079, 4.888], [3.886, 5.436, 0.971], [3.897, 6.866, 2.928], [5.863, 8.204, 2.935], [5.858, 9.584, 0.981], [3.857, 5.465, 4.901], [3.875, 6.895, 6.859], [5.835, 8.231, 6.85], [5.859, 9.584, 4.889], [0.02, 0.027, 8.799], [7.743, 1.346, 10.755], [1.924, 2.746, 10.763], [1.902, 4.107, 8.79], [7.75, 0.053, 12.725], [0.002, 1.373, 14.683], [1.894, 2.774, 14.677], [1.902, 4.109, 12.736], [7.751, 5.464, 8.827], [7.742, 6.811, 10.756], [1.894, 8.234, 10.733], [1.903, 9.615, 8.788], [0.02, 5.491, 12.7], [0.003, 6.838, 14.684], [1.922, 8.259, 14.705], [1.902, 9.615, 12.739], [3.859, 0.001, 8.826], [3.896, 1.398, 10.754], [5.835, 2.718, 10.734], [5.856, 4.08, 8.809], [3.889, 0.029, 12.698], [3.876, 1.43, 14.684], [5.862, 2.747, 14.704], [5.857, 4.079, 12.716], [3.886, 5.436, 8.798], [3.897, 6.866, 10.755], [5.863, 8.204, 10.762], [5.858, 9.584, 8.809], [3.857, 5.465, 12.729], [3.875, 6.895, 14.686], [5.835, 8.231, 14.677], [5.859, 9.584, 12.716], [0.0, 10.967, 16.611], [0.0, 1.376, 18.522], [1.94, 2.738, 18.522], [1.94, 4.119, 16.611], [0.0, 10.967, 20.434], [0.0, 1.376, 22.345], [1.94, 2.738, 22.345], [1.94, 4.119, 20.434], [0.0, 10.967, 24.257], [0.0, 1.376, 26.168], [1.94, 2.738, 26.168], [1.94, 4.119, 24.257], [0.0, 10.967, 28.08], [0.0, 1.376, 29.991], [1.94, 2.738, 29.991], [1.94, 4.119, 28.08], [0.0, 5.481, 16.611], [0.0, 6.862, 18.522], [1.94, 8.224, 18.522], [1.94, 9.605, 16.611], [0.0, 5.481, 20.434], [0.0, 6.862, 22.345], [1.94, 8.224, 22.345], [1.94, 9.605, 20.434], [0.0, 5.481, 24.257], [0.0, 6.862, 26.168], [1.94, 8.224, 26.168], [1.94, 9.605, 24.257], [0.0, 5.481, 28.08], [0.0, 6.862, 29.991], [1.94, 8.224, 29.991], [1.94, 9.605, 28.08], [3.879, 10.967, 16.611], [3.879, 1.376, 18.522], [5.819, 2.738, 18.522], [5.819, 4.119, 16.611], [3.879, 10.967, 20.434], [3.879, 1.376, 22.345], [5.819, 2.738, 22.345], [5.819, 4.119, 20.434], [3.879, 10.967, 24.257], [3.879, 1.376, 26.168], [5.819, 2.738, 26.168], [5.819, 4.119, 24.257], [3.879, 10.967, 28.08], [3.879, 1.376, 29.991], [5.819, 2.738, 29.991], [5.819, 4.119, 28.08], [3.879, 5.481, 16.611], [3.879, 6.862, 18.522], [5.819, 8.224, 18.522], [5.819, 9.605, 16.611], [3.879, 5.481, 20.434], [3.879, 6.862, 22.345], [5.819, 8.224, 22.345], [5.819, 9.605, 20.434], [3.879, 5.481, 24.257], [3.879, 6.862, 26.168], [5.819, 8.224, 26.168], [5.819, 9.605, 24.257], [3.879, 5.481, 28.08], [3.879, 6.862, 29.991], [5.819, 8.224, 29.991], [5.819, 9.605, 28.08]]}, "superlattice_after_relaxing": {"cell_A": [[7.758, 0.0, 0.0], [0.0, 10.972, 0.0], [0.0, 0.0, 30.947]], "symbols": ["Si", "Si", "Ge", "Si", "Si", "Si", "Si", "Si", "Si", "Si", "Ge", "Si", "Si", "Ge", "Si", "Ge", "Ge", "Si", "Si", "Si", "Ge", "Ge", "Si", "Ge", "Ge", "Ge", "Si", "Ge", "Ge", "Ge", "Si", "Ge", "Si", "Si", "Ge", "Si", "Si", "Si", "Si", "Si", "Si", "Si", "Ge", "Si", "Si", "Ge", "Si", "Ge", "Ge", "Si", "Si", "Si", "Ge", "Ge", "Si", "Ge", "Ge", "Ge", "Si", "Ge", "Ge", "Ge", "Si", "Ge", "Si", "Si", "Si", "Si", "Si", "Si", "Si", "Si", "Si", "Si", "Si", "Si", "Si", "Si", "Si", "Si", "Si", "Si", "Si", "Si", "Si", "Si", "Si", "Si", "Si", "Si", "Si", "Si", "Si", "Si", "Si", "Si", "Si", "Si", "Si", "Si", "Si", "Si", "Si", "Si", "Si", "Si", "Si", "Si", "Si", "Si", "Si", "Si", "Si", "Si", "Si", "Si", "Si", "Si", "Si", "Si", "Si", "Si", "Si", "Si", "Si", "Si", "Si", "Si"], "positions_A": [[0.019, 0.02, 0.977], [7.743, 1.347, 2.927], [1.924, 2.754, 2.932], [1.909, 4.11, 0.955], [7.751, 0.06, 4.899], [0.002, 1.376, 6.857], [1.894, 2.775, 6.85], [1.901, 4.107, 4.91], [7.75, 5.474, 0.969], [7.742, 6.806, 2.917], [1.892, 8.237, 2.899], [1.909, 9.609, 0.947], [0.021, 5.491, 4.866], [0.003, 6.838, 6.851], [1.922, 8.261, 6.874], [1.901, 9.619, 4.907], [3.862, 0.014, 0.973], [3.897, 1.403, 2.912], [5.836, 2.724, 2.9], [5.85, 4.079, 0.97], [3.889, 0.033, 4.859], [3.877, 1.43, 6.852], [5.863, 2.749, 6.874], [5.858, 4.079, 4.885], [3.887, 5.455, 0.936], [3.896, 6.866, 2.914], [5.864, 8.204, 2.934], [5.854, 9.574, 0.976], [3.856, 5.464, 4.892], [3.876, 6.896, 6.853], [5.836, 8.234, 6.849], [5.861, 9.587, 4.887], [0.021, 0.03, 8.798], [7.743, 1.349, 10.752], [1.924, 2.751, 10.764], [1.903, 4.108, 8.789], [7.748, 0.061, 12.724], [-0.0, 1.378, 14.682], [1.903, 2.771, 14.681], [1.903, 4.108, 12.742], [7.752, 5.464, 8.822], [7.742, 6.808, 10.754], [1.891, 8.236, 10.734], [1.903, 9.616, 8.787], [0.018, 5.493, 12.702], [0.002, 6.851, 14.682], [1.93, 8.261, 14.706], [1.902, 9.62, 12.741], [3.858, 0.004, 8.827], [3.897, 1.403, 10.754], [5.836, 2.72, 10.729], [5.856, 4.082, 8.806], [3.89, 0.032, 12.698], [3.877, 1.406, 14.707], [5.853, 2.752, 14.708], [5.856, 4.075, 12.714], [3.886, 5.439, 8.8], [3.896, 6.866, 10.764], [5.864, 8.204, 10.767], [5.859, 9.585, 8.812], [3.86, 5.466, 12.743], [3.878, 6.882, 14.72], [5.828, 8.253, 14.705], [5.858, 9.583, 12.723], [0.002, 10.976, 16.605], [-0.001, 1.377, 18.522], [1.94, 2.731, 18.524], [1.933, 4.116, 16.617], [-0.001, 10.963, 20.432], [-0.0, 1.374, 22.344], [1.939, 2.737, 22.345], [1.94, 4.119, 20.433], [-0.0, 10.967, 24.258], [-0.0, 1.375, 26.172], [1.94, 2.734, 26.168], [1.939, 4.117, 24.257], [0.002, 10.962, 28.082], [0.002, 1.373, 29.992], [1.931, 2.74, 29.987], [1.938, 4.119, 28.075], [0.002, 5.469, 16.641], [-0.001, 6.866, 18.533], [1.939, 8.221, 18.527], [1.933, 9.613, 16.624], [-0.001, 5.479, 20.439], [-0.0, 6.859, 22.35], [1.939, 8.222, 22.348], [1.94, 9.603, 20.438], [-0.0, 5.479, 24.262], [-0.0, 6.864, 26.171], [1.94, 8.223, 26.167], [1.939, 9.605, 24.258], [0.003, 5.477, 28.078], [0.001, 6.848, 29.994], [1.932, 8.223, 29.99], [1.939, 9.603, 28.079], [3.876, 10.957, 16.635], [3.879, 1.372, 18.535], [5.817, 2.733, 18.527], [5.825, 4.12, 16.622], [3.879, 10.964, 20.443], [3.879, 1.376, 22.349], [5.819, 2.736, 22.348], [5.818, 4.118, 20.437], [3.879, 10.965, 24.257], [3.879, 1.373, 26.167], [5.818, 2.736, 26.173], [5.819, 4.117, 24.26], [3.878, 10.966, 28.079], [3.878, 1.398, 29.97], [5.828, 2.733, 29.987], [5.82, 4.123, 28.082], [3.877, 5.463, 16.643], [3.879, 6.86, 18.534], [5.818, 8.224, 18.522], [5.824, 9.616, 16.616], [3.879, 5.48, 20.442], [3.879, 6.861, 22.349], [5.819, 8.221, 22.345], [5.818, 9.602, 20.435], [3.879, 5.478, 24.255], [3.879, 6.861, 26.16], [5.818, 8.224, 26.164], [5.819, 9.605, 24.254], [3.876, 5.48, 28.067], [3.877, 6.874, 29.959], [5.826, 8.203, 29.963], [5.82, 9.607, 28.075]]}, "run_times": ["r²SCAN+rVV10 relaxation of a strained layer in VASP, 2 runs (4 to 32 atoms): 63 to 1,098 s each on 16 vCPUs (AMD EPYC).", "r²SCAN and HSE06 levels of a strained layer in VASP, 2 runs (4 to 32 atoms): 29 to 1,709 s each on 16 vCPUs (AMD EPYC).", "r²SCAN levels of a strained layer, without and with spin–orbit coupling, in VASP, 2 runs (4 to 32 atoms): 26 to 639 s each on 16 vCPUs (AMD EPYC).", "r²SCAN relaxation of the superlattice in VASP (128 atoms): 560 s on 60 vCPUs (Intel Xeon)."]}